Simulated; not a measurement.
{"formula": "Cu2Sb2S5", "space_group": "C2/m", "property": "Mössbauer parameters", "of": {"nucleus": "121Sb"}, "method": {"name": "r²SCAN+rVV10", "program": "dft", "known_error": "In our tests its isomer shifts missed 16 measured ones by 0.5 mm/s on average, and its quadrupole couplings missed 83 measured ones of various elements, three of them Sb's, by 10% in the median."}, "notes": ["The parameters are for atoms at rest. Velocities are for the γ ray of 37.13 keV. The coupling is eQVzz, for the ground level's tabulated quadrupole moment Q of −543 mb (Stone, IAEA, INDC(NDS)-0833, 2021).", "The isomer shift is against InSb, from the density at the nucleus by a straight line that is fitted to the measured shifts of 16 sites. In our tests that line put InSb itself at +0.47 mm/s, and not at zero. How well it ranks similar crystals hasn't been tested.", "Spin–orbit coupling is left out, which can move the gradients at and beside Sb. In our tests it moved some heavy elements' by next to nothing, and Bi's in Bi₂Se₃ by over half."], "structure": {"cell": {"a": 16.804, "b": 3.809, "c": 6.151, "beta": 98.48}, "sites": [["Cu", "4i", 0.128, 0, 0.8935], ["Sb", "4i", 0.4271, 0, 0.6702], ["S", "2a", 0, 0, 0], ["S", "4i", 0.1512, 0, 0.5417], ["S", "4i", 0.3315, 0, 0.9372]], "relaxed_in": "r²SCAN+rVV10", "starting_structure": "a calculated one from the Alexandria database"}, "values": {"sites": {"Sb": {"isomer_shift_mm_per_s": -4.28, "quadrupole_coupling_mm_per_s": 8.89, "Vzz_1e21_V_per_m2": -20.3, "asymmetry": 0.03, "Vzz_axis": "at 24° to its shortest bond (to S)"}}}, "ground_state": {"method": "r²SCAN+rVV10", "program": "dft", "energy_above_hull_meV_per_atom": 103, "magnetic_order": "none"}, "notes_on_the_results": {"notes": ["By Löwdin's projections, Sb's valence shell holds 1.78 s and 2.48 p electrons, of which the p orbital along the axis of Vzz holds 0.94 electrons, and the two across it 0.77 each on average. These counts move charge from anions to cations, so they compare only between sites with like neighbours, and to about 0.03 electron. In our tests an imbalance of under 0.2 electron followed the gradient poorly. In a few test crystals an s electron was worth about −19 mm/s of shift, and a p electron +1."]}, "run_times": {"this_property": ["r²SCAN+rVV10 single point with electric field gradients, 2 runs (9 atoms): 19 s (1,120 k-points) and 33 s (2,112 k-points) on 16 vCPUs (AMD EPYC).", "r²SCAN+rVV10 single point (9 atoms, 512 k-points): 18 s on 16 vCPUs (AMD EPYC).", "Together these used 19 vCPU-minutes."]}}